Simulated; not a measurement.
{"formula": "Mg2CoCr3S8", "space_group": "R-3m", "property": "orbital make-up of the electronic states", "method": {"name": "r²SCAN, with Löwdin's projections of the states", "program": "our DFT code", "known_error": "In our tests on 61 crystals, our DFT code and VASP agreed within 0.05 eV on a centre and 1 point on a share nine times in ten, but another choice of orbitals often changes a share by 10 to 60% of itself, and typically moves a centre by 0.1 eV, or by 0.3 for an early metal's d and 0.7 for a metal's p."}, "notes": ["Our DFT code projects the states on free atoms' orbitals, made orthogonal by Löwdin's method, and our own script averages over energy, so counts and shares are approximate.", "A shell's centre is the mean energy of the middle 80% of its filled states, over all its element's atoms, and its marks are the means around their 10% and 90% points. Its count includes its share of the bonds, so a formally empty shell has one too.", "Energies are from the valence-band top, and states are counted down to −12 eV, or −17 for Cr 3d and S 3p. A shell may have gaps between its marks, so its centre is a mean and needn't be a level. Weight in a distant band can pull a mark far out, and the centre too.", "The shares of the highest filled and the lowest empty state are means over any states that are degenerate with them. Those within 0.3 eV can differ, since a flatter band nearby can outweigh that state.", "The rest of the states lies in shells that aren't named, such as most elements' outer s, or in no orbital, as between the atoms. Most metals' empty p shells aren't projected on, so their neighbours' counts and shares take in part of that weight.", "The remaining notes are on the crystal's structure and ground state.", "r²SCAN can choose the wrong magnetic order, or give one to a crystal that really has none."], "caution": "The crystal's structure or ground state is in some doubt; see the notes after the results.", "values": {"filled_shells": {"Co 3d": {"electrons_per_atom": 7.6, "centre_eV": -1.31, "lower_mark_eV": -3.4, "upper_mark_eV": -0.3}, "Cr 3d": {"electrons_per_atom": 4.7, "centre_eV": -1.84, "lower_mark_eV": -5.1, "upper_mark_eV": -0.5}, "S 3p": {"electrons_per_atom": 4.9, "centre_eV": -2.74, "lower_mark_eV": -4.7, "upper_mark_eV": -0.7}}, "shares_within_0.3_eV_of_the_valence_band_top_percent": {"S 3p": 58, "Co 3d": 21, "Cr 3d": 19, "the rest": 2}, "shares_within_0.3_eV_of_the_conduction_band_bottom_percent": {"Co 3d": 55, "S 3p": 27, "Cr 3d": 4, "the rest": 14}, "shares_of_the_highest_filled_state_percent": {"S 3p": 65, "Cr 3d": 25, "Co 3d": 8, "the rest": 2}, "shares_of_the_lowest_empty_state_percent": {"Co 3d": 59, "S 3p": 23, "Cr 3d": 3, "the rest": 16}}, "structure": {"cell": {"a": 7.137, "c": 17.413}, "sites": [["Mg", "6c", 0, 0, 0.3748], ["Co", "3a", 0, 0, 0], ["Cr", "9d", 0.5, 0, 0.5], ["S", "6c", 0, 0, 0.2374], ["S", "18h", 0.146, 0.854, 0.0841]], "relaxed_in": "r²SCAN", "starting_structure": "a calculated one from the Materials Project"}, "ground_state": {"method": "r²SCAN", "program": "our DFT code", "energy_above_hull_meV_per_atom": 37, "magnetic_order": "antiferromagnetic"}, "notes_on_the_results": {"notes": ["The remaining notes are on the crystal's structure and ground state.", "Without a U, the gap in r²SCAN of a compound with moments on an open d shell can be several times too narrow."]}, "run_times": {"this_property": ["Our DFT code, r²SCAN single point with density of states (28 atoms, 4×4×4 k-mesh, 9×9×9 k-mesh for the density of states, spin-polarised): 73 s on 16 vCPUs (AMD EPYC)."]}}